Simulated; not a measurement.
{"formula": "YbCo6Ge6", "space_group": "P6/mmm", "property": "magnetic ordering temperature, exchange couplings and magnons", "method": {"name": "r²SCAN linear response, with a classical Monte Carlo", "program": "The DFT code and UppASD 6.0.2"}, "notes": ["The spins are turned slightly, with all the electrons free to relax, and the energy is mapped on E = −Σ J e·e over pairs of unit vectors, so a positive J favours parallel spins.", "The model leaves out anisotropy, which can hold a collinear order against a small gain.", "The Curie–Weiss temperature is much rougher than an ordering temperature, and can have the wrong sign where couplings compete.", "A coupling's neighbours are the number of such pairs that an atom of its first site has, on average.", "The values leave out spin–orbit coupling.", "The remaining notes are on the crystal's structure and ground state.", "r²SCAN binds trivalent Yb too weakly, by about 0.6 eV for each Yb atom beyond its usual error, and divalent YbCl₂ by 0.4, in our tests against measurement. It also puts Yb's filled 4f levels too high, which narrows the gap of a compound of divalent Yb or closes it. r²SCAN puts the magnetic metals Cr, Fe and Co too low in energy beside many of their compounds, so one that has been made can seem unstable, most of all where that element is among its competing phases.", "A non-collinear magnetic order, of which none was calculated, may be lower.", "r²SCAN can give a metal moments that are too large, or that the real one lacks, and can choose the wrong order."], "caution": "Some of these results are doubtful; see the notes after them.", "structure": {"cell": {"a": 5.063, "c": 7.847}, "sites": [["Yb", "1a", 0, 0, 0], ["Co", "6i", 0.5, 0, 0.2517], ["Ge", "2c", "1/3", "2/3", 0], ["Ge", "2d", "1/3", "2/3", 0.5], ["Ge", "2e", 0, 0, 0.3444]], "relaxed_in": "r²SCAN", "starting_structure": "a calculated one from the Materials Project"}, "values": {"neel_temperature_K": null, "mean_field_temperature_K": null, "curie_weiss_temperature_K": -0.46, "model_keeps_the_order": false, "magnon_bandwidth_meV": null, "mean_spins_with_what_they_induce_μB": {"Co": 0.92}, "chief_couplings": [{"pair": "Co–Co", "distance_Å": 2.53, "neighbours": 1.33, "spins": "parallel", "J_meV": 27.3}, {"pair": "Co–Co", "distance_Å": 2.53, "neighbours": 2.67, "spins": "opposed", "J_meV": -5.2}, {"pair": "Co–Co", "distance_Å": 3.9, "neighbours": 1, "spins": "opposed", "J_meV": -32.0}, {"pair": "Co–Co", "distance_Å": 3.95, "neighbours": 0.333, "spins": "opposed", "J_meV": -24.1}, {"pair": "Co–Co", "distance_Å": 3.95, "neighbours": 0.667, "spins": "opposed", "J_meV": -13.8}, {"pair": "Co–Co", "distance_Å": 4.38, "neighbours": 2.67, "spins": "opposed", "J_meV": -1.6}, {"pair": "Co–Co", "distance_Å": 4.38, "neighbours": 1.33, "spins": "parallel", "J_meV": -0.3}, {"pair": "Co–Co", "distance_Å": 4.65, "neighbours": 1.33, "spins": "opposed", "J_meV": 3.7}, {"pair": "Co–Co", "distance_Å": 4.65, "neighbours": 2.67, "spins": "parallel", "J_meV": 1.0}, {"pair": "Co–Co", "distance_Å": 5.06, "neighbours": 2, "spins": "parallel", "J_meV": 6.5}, {"pair": "Co–Co", "distance_Å": 5.06, "neighbours": 2.67, "spins": "parallel", "J_meV": 2.7}, {"pair": "Co–Co", "distance_Å": 5.06, "neighbours": 1.33, "spins": "parallel", "J_meV": -1.2}, {"pair": "Co–Co", "distance_Å": 7.85, "neighbours": 0.667, "spins": "parallel", "J_meV": 6.2}, {"pair": "Co–Co", "distance_Å": 7.85, "neighbours": 1.33, "spins": "parallel", "J_meV": 3.4}]}, "ground_state": {"method": "r²SCAN", "program": "dft", "energy_above_hull_meV_per_atom": 62, "magnetic_order": "antiferromagnetic"}, "notes_on_the_results": {"notes": ["The state that began with all its spins parallel has moments of quite other sizes, and lies 7.1 meV per spin above this order in r²SCAN, which is far less than in the model. So its spins don't follow the model, and none of these values can be relied on.", "In this calculation it is a metal.", "All of one atom's couplings add up to: Co +120 meV. In such a sum each counts as positive where it favours this order. The model fades them out between 12 and 24 Å, and each sum is of the faded ones, though the chief couplings are given whole. Pairs that the crystal's symmetry relates have different couplings in this order, which no Heisenberg model on a rigid lattice would give. One cause may be that the order strains the cell, so that the pairs' lengths differ from those listed by up to 0.05 Å. The couplings are therefore averaged for all but the magnons, and then add up to: Co +70.3 meV. In the model, parallel spins lie 35 meV per spin above this order, with the structure held.", "Cooled in UppASD, the model ends in another collinear order, 12 meV per spin below this order. That gain is 25.8% of the cooled state's energy. In that state the Co–Co pairs at 2.53 Å that are opposed in this order have a mean cosine of +1.00, and the Co–Co pairs at 4.65 Å that are parallel in this order have a mean cosine of −1.00.", "In a classical Monte Carlo (UppASD) the cooled state orders at 274 K, against 367 K in mean field. Since that state isn't the collinear order that was calculated, neither of its temperatures is given as a value. Couplings from small turns may not hold so far from the calculated order, so they suggest only that turning some spins would lower it. Moments this small change their size as they turn, which the model leaves out, so the temperatures may be wrong by a factor of two or more.", "The response is on a k-mesh of 700 points, with a smearing of 0.1 eV.", "A metal's distant couplings converge slowly. In our test on 142 metals of up to 16 atoms, by the force theorem, a k-mesh 1.5 times as fine, with the couplings faded out by 36 Å, changed the mean-field temperature by a median 1%. It changed those stiffnesses and magnon speeds that we would give as values by a median 3%, and one in ten by over 14%, and it reversed the order's stability against small turns in 9 of the metals.", "The remaining notes are on the crystal's structure and ground state.", "In its magnetic order, a distortion strains the crystal by up to 1.0% and shifts atoms by up to 0.01 Å, which is averaged out in the structure that is given.", "Spin–orbit coupling takes the ground state's density of states at the Fermi level from 0.50 to 0.71 per eV per atom. So large a change may come from a sharp peak, and is then unreliable."]}, "run_times": {"this_property": ["r²SCAN single point (13 atoms, 108 k-points, spin-polarised, light settings): 22 s on 4 vCPUs (AMD EPYC).", "r²SCAN single point with exchange couplings (13 atoms, 700 k-points, spin-polarised): 82 min on 16 vCPUs (Intel Xeon).", "UppASD, classical Heisenberg Monte Carlo temperature scan with the model's ground state and spin waves (6 spins and 6,000 couplings per cell, supercells of some thousands of spins): 11 min on 4 vCPUs (AMD EPYC).", "Together these used 23 vCPU-hours."]}}